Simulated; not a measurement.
{"formula": "Cu2ZnSnS4", "space_group": "Pmn2_1", "property": "point defect", "of": {"defect": "Cu vacancy"}, "method": {"name": "DD-RSH-CAM supercell at one k-point, with the atoms held where r²SCAN left them after a search in PBEsol, and corrected for its size", "program": "VASP 6.6.1, with our DFT code for the band gap and the permittivities, and pydefect 0.10.1 for the correction", "known_error": "This sort of defect wasn't checked systematically, but donors' levels deeper than 0.1 eV were 0.4 eV from measured ones on average, and anion vacancies' 0.2 eV."}, "notes": ["Those differ slightly, which adds to the error of any difference between the runs, and can by itself fail a check.", "VASP then ran DD-RSH-CAM on two of the defect's structures and on the perfect cell, with the atoms held. Those are the states that were stable in r²SCAN or might become so, and the hybrid hasn't tested any other charge. The valence-band top is the perfect cell's highest level, moved by r²SCAN's step from its k-point to the true top, and the gap of 1.7 eV is DD-RSH-CAM's by our DFT code. These values leave out spin–orbit coupling, which hardly changes the ground state's gap. DD-RSH-CAM's share of exact exchange falls from 100% at short range to 11% at long range, which is the inverse of the crystal's electronic permittivity, and is half way between at 0.4 Å. In our tests DD-RSH-CAM gives Cu₂O its measured gap, but makes those of CuCl, CuBr and CuI 0.5 to 0.8 eV too wide.", "A shallow level's depth isn't the hybrid's own, since the model takes its mass and permittivity from the study in r²SCAN.", "The remaining notes are on the crystal's structure and ground state.", "A real form can lie above another if it is made at high pressure or temperature. DFT can also misrank two forms, as r²SCAN puts rutile above anatase, and hcp Co above bcc.", "r²SCAN puts Cu's and Ag's filled d levels too high, so such a compound's gap is typically 0.6 to 1.1 eV too narrow, and can close."], "caution": "Some of these results are doubtful; see the notes after them.", "values": {"host_band_gap_eV": 1.68, "stable_charges": [0, -1], "transition_levels": [{"charges": "0/-1", "above_valence_band_eV": 0.07, "below_conduction_band_eV": 1.61, "kind": "shallow acceptor"}]}, "structure": {"cell": {"a": 7.607, "b": 6.615, "c": 6.304}, "sites": [["Cu", "4b", 0.2508, 0.1683, 0], ["Zn", "2a", 0, 0.3341, 0.4953], ["Sn", "2a", 0, 0.664, 0.9957], ["S", "2a", 0, 0.3177, 0.867], ["S", "2a", 0, 0.671, 0.383], ["S", "4b", 0.2432, 0.1554, 0.3628]], "relaxed_in": "r²SCAN", "starting_structure": "a calculated one from the Materials Project"}, "ground_state": {"method": "r²SCAN", "program": "our DFT code", "energy_above_hull_meV_per_atom": 10, "magnetic_order": "none"}, "notes_on_the_results": {"notes": ["Charges from +1 to −1 were calculated, in a supercell of 64 atoms whose images lie 11.9 Å apart. There, at one mean-value k-point, away from Γ, VASP relaxed six defect structures with PBEsol, and then, with r²SCAN, the best at each charge that the defect held. A relaxation stops, often at its first step in the second functional, once it is predicted to gain under 4 meV more in the first or 8 meV in the second, and that gain is counted. One that runs out of steps may have up to 50 meV left. The size correction (after Kumagai and Oba) uses a static permittivity of 9.9 to 11.2 by axis, from our DFT code's perturbation theory with r²SCAN. That functional gives this crystal a direct gap of only 0.39 eV, so the permittivity is a rough one, from a coarse k-mesh that avoids the points of high symmetry.", "As the Fermi level rises through the gap, the defect's charge goes from 0 to −1. (0/−1) is shallow: no deeper state of its hole was found, and a hydrogen-like model with a calculated band mass of 0.57 free-electron masses binds it by roughly 0.07 eV. No positive state was found to be stable in the gap.", "Counting from the valence-band top, the study from r²SCAN's energies, in HSE06's gap of 1.2 eV, has (0/−1) shallow, about 0.07 eV from the valence-band top by a hydrogen-like model.", "At a charge of −1, its 4 nearest S (at first 2.30 Å away) move by under 0.05 Å on average.", "In DD-RSH-CAM some of the charge is in a band at a charge of 0, so that state is left out.", "These further numbers aren't settled. A state at a charge of 0 isn't counted, since some of the charge is in a band. If it is counted, then by DD-RSH-CAM's own states, at 0 and −1, (0/−1) lies 0.23 eV above the valence-band top. The energy of so spread a hole depends on the cell. At its one k-point, the perfect crystal's highest filled level lies 0.14 eV below the valence-band top, and the hole gains up to 0.19 eV by exchange with itself.", "The remaining notes are on the crystal's structure and ground state.", "Another structure of this formula, a measured one (COD 4328658) in space group I-4, lies 8 meV per atom below the crystal."]}, "run_times": {"this_property": ["Our DFT code, r²SCAN DFPT permittivity and Born charges with their ground state (16 atoms, 120 k-points, further k-points of its own for the field's response): 2.2 min on 16 vCPUs (AMD EPYC).", "Our DFT code, RPA@r²SCAN dielectric matrix at one q-point with its ground state (16 atoms, 2 k-points, 1,323 empty bands, 150 eV screening cutoff): 31 s on 16 vCPUs (AMD EPYC).", "Our DFT code, DD-RSH-CAM single point (16 atoms, 54 k-points): 3.6 min on 16 vCPUs (AMD EPYC).", "Our DFT code, r²SCAN single point (16 atoms, 36 k-points): 27 s on 4 vCPUs (Intel Xeon).", "Our DFT code, HSE06 single point (16 atoms, 54 k-points): 2.9 min on 16 vCPUs (AMD EPYC).", "Our DFT code, r²SCAN single point with band energies (16 atoms, 64 k-points, bands at 4 k-points): 48 s on 4 vCPUs (Intel Xeon).", "Our DFT code, r²SCAN DFPT permittivity and Born charges with their ground state (16 atoms, 36 k-points): 5.3 min on 16 vCPUs (AMD EPYC).", "Our DFT code, r²SCAN DFPT Γ-point phonons with their ground state (16 atoms, 36 k-points): 75 min on 16 vCPUs (AMD EPYC).", "pydefect, finite-size charge corrections, 6 runs: 2 s each on 4 vCPUs (AMD EPYC), summing to 12 s.", "Its runs, timed or not, include those on the perfect crystal, and the semilocal search for the defect's structures."]}}